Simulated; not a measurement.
{"formula": "Y4SnAsS2", "space_group": "Imma", "property": "Mössbauer parameters", "of": {"nucleus": "119Sn"}, "method": {"name": "r²SCAN", "program": "dft", "known_error": "In our tests its isomer shifts missed 27 measured ones by 0.12 mm/s on average, and its splittings were typically a quarter off, and too large for tin(II)."}, "notes": ["The parameters are for atoms at rest. Velocities are for the γ ray of 23.87 keV. The splitting has the sign of eQVzz, for the excited level's tabulated quadrupole moment Q of −132 mb (Stone, IAEA, INDC(NDS)-0833, 2021).", "The isomer shift is against CaSnO₃ or SnO₂, from the density at the nucleus by a straight line that is fitted to the measured shifts of 27 sites. How well it ranks similar crystals hasn't been tested.", "Spin–orbit coupling is left out, which can move the gradients at and beside Sn. In our tests it moved some heavy elements' by next to nothing, and Bi's in Bi₂Se₃ by over half."], "values": {"sites": {"Sn": {"isomer_shift_mm_per_s": 1.92, "quadrupole_splitting_mm_per_s": -0.22, "Vzz_1e21_V_per_m2": 2.7, "asymmetry": 0.11, "Vzz_axis": "along a"}}}, "structure": {"cell": {"a": 8.185, "b": 8.209, "c": 11.614}, "sites": [["Y", "8h", 0, 0.0102, 0.7498], ["Y", "8i", 0.251, 0.25, 0.5038], ["Sn", "4c", 0.25, 0.25, 0.25], ["As", "4a", 0, 0, 0], ["S", "4b", 0, 0, 0.5], ["S", "4d", 0.25, 0.25, 0.75]], "relaxed_in": "r²SCAN", "starting_structure": "a calculated one from the Alexandria database"}, "ground_state": {"method": "r²SCAN", "program": "dft", "energy_above_hull_meV_per_atom": 61, "magnetic_order": "none"}, "notes_on_the_results": {"notes": ["At Sn, a coarser mesh of k-points changes the quadrupole splitting by 0.04 mm/s.", "By Löwdin's projections, Sn's valence shell holds 1.34 s and 3.34 p electrons, of which the p orbital along the axis of Vzz holds 1.07 electrons, and the two across it 1.13 each on average. These counts move charge from anions to cations, so they compare only between sites with like neighbours, and to about 0.03 electron. In our tests an imbalance of under 0.2 electron followed the gradient poorly. In a few test crystals an s electron was worth about +3.6 mm/s of shift, and a p electron −0.4."]}, "run_times": {"this_property": ["r²SCAN single point with electric field gradients, 2 runs (16 atoms): 14 s (6×6×6 k-mesh) and 24 s (8×8×8 k-mesh) on 16 vCPUs.", "r²SCAN single point (16 atoms, 6×6×6 k-mesh): 31 s on 16 vCPUs (AMD EPYC).", "Together these used 18 vCPU-minutes."]}}